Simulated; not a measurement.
{"formula": "Pb2PoS", "space_group": "R-3m", "property": "band gap", "method": {"name": "HSE06, without phonons or spin–orbit coupling, but for the values that name the coupling", "program": "dft", "known_error": "In our tests on 56 compounds of Tl, Pb or Bi, HSE06 without spin–orbit coupling missed the measured gap by 0.5 eV on average, and was usually too wide."}, "notes": ["The change that spin–orbit coupling makes to the gap is from HSE06 made self-consistent with it.", "In our tests on 16 gaps under 4 eV, HSE06 with the coupling was 0.2 eV narrower than measured on average, and it can be 1 eV narrower in an ionic crystal.", "Coordinates of k are in the reciprocal axes of the conventional cell.", "The remaining notes are on the crystal's structure and ground state.", "Nearly all the compounds of Po from which the hull is built are copies of like elements' compounds, so a missing competing phase is likelier than usual."], "caution": "Some of these results are doubtful; see the notes after them.", "structure": {"cell": {"a": 4.443, "c": 21.683}, "sites": [["Pb", "6c", 0, 0, 0.2392], ["Po", "3a", 0, 0, 0], ["S", "3b", 0, 0, 0.5]], "relaxed_in": "r²SCAN+rVV10", "starting_structure": "a guess, made by putting other elements into another crystal's structure, with its cell estimated from like compounds, by learned potentials and a fit to DFT's volumes"}, "values": {"band_gap_eV": 0.68, "gap_type": "indirect", "valence_top_at": "Γ", "conduction_bottom_at": "zone-boundary point k = (0, 0.5, 1)", "least_direct_gap_eV": 0.73, "least_direct_gap_at": "zone-boundary point k = (0, 0.5, 1)", "band_gap_with_spin_orbit_eV": 0.0}, "ground_state": {"method": "r²SCAN+rVV10", "program": "dft", "energy_above_hull_meV_per_atom": 39, "band_gap_eV": 0.56, "band_gap_with_spin_orbit_eV": 0.0, "magnetic_order": "none"}, "notes_on_the_results": {"notes": ["With the coupling, any gap is under 0.05 eV."]}, "run_times": {"this_property": ["HSE06 single point with band energies (4 atoms, 108 k-points, bands at 4 k-points): 29 s on 16 vCPUs (Intel Xeon).", "HSE06+SOC single point (4 atoms, 108 k-points): 75 s on 16 vCPUs (Intel Xeon).", "Together these used 28 vCPU-minutes."]}}